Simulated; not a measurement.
{"formula": "Ca3Ru4Sn4", "space_group": "I-43m", "property": "relaxed structure and formation energy", "method": {"name": "r²SCAN", "program": "dft", "known_error": "On alloys and other crystals with few anions or none in our tests, it missed measured formation enthalpies by 0.05 eV per atom and volumes by 1.5% on average. Its competing phases and elements may have used any of our builds. Put on one zero, their energies agreed within 0.13 meV per atom in nine of ten, but about one magnetic run in fifty ended in another state."}, "notes": ["A learned potential took the relaxation's first steps, and DFT finished it. No distortion of lower symmetry was looked for, except any that an order of spins or orbitals brings, so the crystal may be unstable against one.", "The values with spin–orbit coupling rest on a further run, with no atom moved. All the others leave it out.", "The hull is built from a list of measured and predicted phases of these elements, in the same method. Most of those were relaxed by a learned potential and then loosely by DFT, which in a few left the potential's cell as it was.", "In our tests the cohesive energies of 22 transition metals missed by 0.4 eV per atom on average, and a compound carries its elements' errors in proportion.", "The states at the Fermi level are averaged over about 0.1 eV.", "The formation energy is relative to fcc Ca, hcp Ru and grey Sn.", "Our list of phases has no other structure of this formula, so none was compared.", "r²SCAN puts grey tin, the reference for Sn, about 0.1 eV per atom too far below white tin, the metal (against the real difference in Mehl et al., arXiv:2010.07168). So a metal's formation energy can be about 0.1 eV too high for each Sn atom, as our fit to measured intermetallics also finds, with a wide scatter. That changes its energy above the hull only where elemental Sn is a competing phase."], "values": {"formation_energy_eV_per_atom": -0.362, "energy_above_hull_meV_per_atom": 73, "cohesive_energy_eV_per_atom": 4.41, "band_gap_eV": 0.0, "states_at_fermi_level_per_eV_per_atom": 0.66, "unenhanced_sommerfeld_coefficient_mJ_per_K2_per_mol_of_atoms": 1.56, "density_g_per_cm3": 6.51, "volume_Å3_per_atom": 23.19, "magnetic_order": "none", "formation_energy_with_spin_orbit_eV_per_atom": -0.362, "band_gap_with_spin_orbit_eV": 0.0, "states_at_fermi_level_with_spin_orbit_per_eV_per_atom": 0.65, "dimensions_of_bonding": 3, "is_polar": false, "nearest_neighbours_Å": {"Ru–Sn": 2.55, "Ca–Sn": 3.29}, "neighbours": {"Ca": "8 Sn (4 at 3.29 and 4 at 3.77 Å), 4 Ru at 3.33 Å and 4 Ca at 4.00 Å", "Ru": "4 Sn (1 at 2.55 and 3 at 2.67 Å), 3 Ru at 2.71 Å and 3 Ca at 3.33 Å", "Sn": "4 Ru (1 at 2.55 and 3 at 2.67 Å) and 6 Ca (3 at 3.29 and 3 at 3.77 Å)"}, "lowest_mixture_of_other_formulas": [{"formula": "CaSn", "space_group": "Cmcm", "share_of_atoms": 0.509, "formation_energy_eV_per_atom": -0.75, "structure_is_from": "the Materials Project"}, {"formula": "Ru", "share_of_atoms": 0.291}, {"formula": "CaRu4Sn6", "space_group": "I-42m", "share_of_atoms": 0.2, "formation_energy_eV_per_atom": -0.266, "structure_is_from": "OQMD"}], "energy_above_that_mixture_meV_per_atom": 73}, "structure": {"cell": {"a": 7.99}, "sites": [["Ca", "6b", 0, 0.5, 0.5], ["Ru", "8c", 0.1197, 0.1197, 0.1197], ["Sn", "8c", 0.3039, 0.3039, 0.3039]], "relaxed_in": "r²SCAN", "before_relaxation": {"source": "a calculated one from the Alexandria database", "space_group": "I-43m", "cell": {"a": 8.046}, "sites": [["Ca", "6b", 0, 0.5, 0.5], ["Ru", "8c", 0.1199, 0.1199, 0.1199], ["Sn", "8c", 0.3036, 0.3036, 0.3036]]}}, "notes_on_the_results": {"notes": ["No lower state came from starting with parallel or opposed spins."]}, "run_times": {"relaxation_and_ground_state": ["The learned potential PET-MAD, first guess at the structure, which DFT may not use (11 atoms): 11 s on 4 vCPUs (Intel Xeon).", "r²SCAN single point, 8 runs (11 atoms): from 10 s to 39 s (both of those: 5×5×5 k-mesh, spin-polarised, light settings) on 4 vCPUs, summing to 2.9 min.", "r²SCAN single point, 4 runs (22 atoms, 108 k-points, spin-polarised, light settings): 10 to 36 s each on 16 vCPUs, summing to 93 s.", "r²SCAN relaxation (11 atoms, 6×6×6 k-mesh, 4 steps): 21 s on 4 vCPUs (AMD EPYC).", "r²SCAN single point with band energies (11 atoms, 6×6×6 k-mesh, bands at 50 k-points): 34 s on 4 vCPUs (Intel Xeon).", "r²SCAN single point with density of states (11 atoms, 5×5×5 k-mesh, 10×10×10 k-mesh for the density of states): 26 s on 4 vCPUs (Intel Xeon).", "r²SCAN+SOC single point with density of states (11 atoms, 5×5×5 k-mesh, 10×10×10 k-mesh for the density of states): 24 s on 16 vCPUs (AMD EPYC).", "Together these used 49 vCPU-minutes."]}}